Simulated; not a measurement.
{"fragment": "NH2NH", "formula": "H3N2", "covered_by": "(EtCp)*, 3 in the cell, or 1.8 a nm²", "abbreviations": {"EtCp": "ethylcyclopentadienyl, C7H9"}, "face": "Ru(10-15)", "about": "Part of a network of reactions for the thermal atomic layer deposition of Ru on itself. The slab was cut from the crystal at rev-vdW-DF2's lattice (a = 2.711, c = 4.276 Å), and is 7.2 Å thick, with its lowest 50% of atoms held. It has narrow (0001) terraces, between steps of both close-packed sorts. In rev-vdW-DF2's tests of this slab with Cl, CO and an adatom, a finer k-mesh than the energies' moved an energy of adsorption by up to 0.01 eV (0.6%), a wider cell (where the site was the same) by 0.01 eV (0.6%), and more held layers by 0.13 eV (7.0%), where the percentages are of those energies' mean size.", "method": "Plane-wave PAW DFT in our DFT code. rev-vdW-DF2 made the structures and vibrations, from starts that learned potentials proposed, and r²SCAN+rVV10, optB88-vdW and RPBE are single points on those structures. optB88-vdW is close kin to rev-vdW-DF2, so their agreement shows little. RPBE has no dispersion, so it binds large fragments too weakly, to the slab and to each other. A star marks what is adsorbed. Energies are electronic, with no zero-point energy unless they say so. PET-MAD ran with D3 dispersion. The slab is Ru100, with its lowest 50 atoms held, in a cell of 1.69 nm² by 25 Å, with a dipole correction. Its k-mesh is 2×2 shifted for structures and 2×2 shifted for energies, which are extrapolated from a Gaussian smearing of 0.2 eV. Each energy had a search for lower electronic states. rev-vdW-DF2's also tested for a magnet, and the other methods have spin only where it found one. In a bond or a structure the slab's atoms are marked (s) and the layer's (l), and z is from the slab's highest atom under the layer alone. Atoms count as bonded within 1.22 times the sum of their covalent radii plus 0.1 Å, and hollows of different stacking aren't told apart. Wavenumbers are with the slab held still, so by the reduced mass the stretch of a bond to one of its atoms is too low, by up to about half where that atom is much the lighter. The layer is held still too, so the stretch of a heavy atom's bond to one of its light atoms can be several times too low. The layer's copies are spectators, and whatever the equation names is added to them. Every structure has that same count, which stay whole on the slab but are arranged anew, and its energy is taken against the layer alone, as its own search arranged it, which needn't be the lowest way. What is added can squeeze the spectators into the rest of a small cell, which can cost more than on a wide face at this coverage. Only a metal atom that is added, bare or in a complex, may bond to spectators, and not if one of its ligands is their like. Any other bond to one counts as another species, and so as another step. Whether such a layer would form, or last at a process's temperature, isn't tested here.", "the_layer_alone_in_rev-vdW-DF2": {"copies_by_their_bonds": {"C to 1 Ru (×4)": 2, "C to 1 Ru (×5)": 1}}, "known_errors": ["Against 9 binding energies of H, O and small molecules on Ru, Rh and Ir, derived from measurements, the mean absolute error was 0.33 eV (29% of the mean size) in rev-vdW-DF2, 0.49 (43%) in r²SCAN+rVV10, 0.33 (29%) in optB88-vdW and 0.29 (25%) in RPBE. In rev-vdW-DF2, all of them were too strong. RPBE's error is mostly that of NH₃ and two alkanes, which it binds too weakly or not at all. In rev-vdW-DF2, 7 differences between them of over 0.2 eV (0.61 on average) were 25% off, and 100% had the right sign. So rev-vdW-DF2 missed our pass mark (0.2 eV and 25%, with differences under 50% off and 85% right in sign). Trends between faces are barely tested. No measured case had a halogen, a precursor or a large ligand, or was on Mo or a compound.", "That check is of clean faces. Among spectators only two values were checked, water's binding among O on Ru and CO's barrier to burning among O on Rh (with 0.44 of a layer, against the measured 0.5), and the mean absolute error was 0.18 eV (20% of the mean size) in rev-vdW-DF2, 0.33 (37%) in r²SCAN+rVV10, 0.18 (21%) in optB88-vdW and 0.27 (30%) in RPBE. These are too few for a pass.", "A lower arrangement may exist. A fragment that is no step's reactant has seldom had such a start.", "Of 161 random states and tops on covered faces, a search twice as long from another seed found one lower by over 0.1 eV for 29 (18%), by 1.12 eV at most, and only a higher one for 25. It found one for 1 of the 2 that had none.", "In 14 random cases with no spin in the narrower cells, VASP's r²SCAN+rVV10 gave the saddles' heights over their two ends within 0.008 eV of this program's on average (1.0% of their mean size), and 0.04 eV at worst."], "search": "The learned potential PET-MAD relaxed 66 starts, and then 32 changes to the lowest. Some were set aside, as it bonded to a spectator (3 starts). Another learned potential relaxed the lowest again. DFT relaxed 4 of the proposed structures.", "reaction": "2 NH3(g) → NH2NH* + 1.5 H2(g)", "its_energy_eV": {"covered": {"rev-vdW-DF2": 0.13, "r²SCAN+rVV10": 0.17, "optB88-vdW": 0.18, "RPBE": 1.42, "range": "1.29 eV, 272% of their mean size (0.05 eV without RPBE)", "signs": "agree"}, "clean": {"rev-vdW-DF2": -0.06, "r²SCAN+rVV10": -0.06, "optB88-vdW": -0.03, "RPBE": 0.94}}, "rise_from_the_clean_face_eV": {"rev-vdW-DF2": 0.2, "r²SCAN+rVV10": 0.23, "optB88-vdW": 0.21, "RPBE": 0.48, "range": "0.28 eV, 100% of their mean size (0.03 eV without RPBE)", "signs": "agree"}, "in_rev-vdW-DF2": {"bonded": "N to 2 Ru; N to 1 Ru", "bonded_on_the_clean_face": "N to 2 Ru; N to 1 Ru", "bonds_to_the_slab_Å": {"N1–Ru(s)": [2.12, 2.13], "N3–Ru(s)": [2.2]}, "own_bonds_Å": {"N1–H2": 1.03, "N1–N3": 1.46, "N3–H4": 1.03, "N3–H5": 1.03}, "bader_charge_e": -0.33, "bader_charges_e": {"N1": -0.73, "H2": 0.34, "N3": -0.69, "H4": 0.37, "H5": 0.37}, "work_function_eV": {"the_layer_alone": 3.8, "with_it": 3.52}, "wavenumbers_cm-1": "203 208 316 370 465 587 667 872 1004 1177 1275 1539 3247 3282 3347", "to_the_nearest_spectators_Å": ["H5–H(l) 2.14", "H4–H(l) 2.58", "N1–H(l) 2.89"], "structure_Å": "N1 0.00 0.00 1.38; H2 -0.28 -0.11 2.37; N3 1.26 0.72 1.27; H4 1.19 1.68 1.65; H5 2.04 0.21 1.71; Ru(s) -1.22 0.82 -0.15; Ru(s) 0.05 -1.48 -0.15; Ru(s) 1.32 0.69 -0.93; H(l) 3.31 -1.51 1.70; H(l) 2.69 3.70 2.17; H(l) -2.01 -2.08 1.45"}, "notes": ["Some of the clean face's values are from a cell of another width."], "run_times": ["a search for a fragment's layers with the learned potential PET-MAD (260 atoms): 8,901 s on 16 vCPUs (AMD EPYC).", "anneals by molecular dynamics, and relaxations with a learned potential, and not DFT (148 atoms): 145 s on one shared H100.", "relaxations with a learned potential, and not DFT, 2 runs (148 to 153 atoms): 2 to 3 s each on one shared H100.", "rev-vdW-DF2 relaxation of a slab in our DFT code, 8 runs (148 to 153 atoms): 426 to 1,060 s each on 16 vCPUs (AMD EPYC, Intel Xeon).", "rev-vdW-DF2 single point on a slab in our DFT code, with a search for lower electronic states, 4 runs (148 to 153 atoms): 83 to 1,580 s each on 16 vCPUs (AMD EPYC, Intel Xeon).", "a search for a fragment's poses with the learned potential PET-MAD (105 atoms): 192 s on 16 vCPUs (Intel Xeon).", "a search for a fragment's poses among spectators with the learned potential PET-MAD (153 atoms): 954 s on 16 vCPUs (AMD EPYC).", "r²SCAN+rVV10 single point on a slab in our DFT code, with a search for lower electronic states, 2 runs (148 to 153 atoms): 307 to 333 s each on 16 vCPUs (AMD EPYC).", "optB88-vdW single point on a slab in our DFT code, with a search for lower electronic states, 2 runs (148 to 153 atoms): 184 to 262 s each on 16 vCPUs (Intel Xeon).", "RPBE single point on a slab in our DFT code, with a search for lower electronic states, 2 runs (148 to 153 atoms): 131 to 281 s each on 16 vCPUs (Intel Xeon).", "rev-vdW-DF2 force constants of an adsorbate by finite differences in our DFT code (153 atoms): 1,609 s on 16 vCPUs (AMD EPYC)."]}